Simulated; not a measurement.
{"material": "amorphous Fe₇₂B₁₅W₁₃", "nominal_atomic_percent": {"B": 15.0, "Fe": 72.0, "W": 13.0}, "how_its_cells_were_made": "The learned potential PET-OMat-S 1.0 cooled 4 melts of about 100 atoms (starting temperature 3200 to 4200 K) at 89 to 120 K/ps, with its pressure corrected to DFT's, to 45% of their starting temperature, and then to 300 K in a few ps. VASP, in r²SCAN at one k-point, with collinear spin from a ferromagnetic start, then relaxed each glass's atoms and volume at 0 K. So fast a quench leaves more disorder than a real glass has, and the composition may really crystallise or unmix.", "cell": "Number 3 of 4. One cell's values scatter about the glass's.", "atoms_in_the_cell": {"B": 14, "Fe": 70, "W": 13}, "structure": {"method": "A learned potential's quench, relaxed in r²SCAN by VASP.", "cubic_cell_side_angstrom": 10.362, "positions_angstrom": {"B": [[3.19, 4.59, 8.11], [0.71, 0.68, 8.52], [4.49, 6.0, 1.48], [5.09, 0.19, 5.12], [8.21, 9.8, 0.58], [1.34, 3.31, 1.6], [7.16, 1.27, 7.26], [2.56, 0.56, 3.38], [8.28, 10.08, 7.41], [2.79, 4.95, 4.11], [8.36, 6.95, 1.69], [10.14, 7.2, 6.61], [3.02, 5.96, 9.41], [0.14, 5.47, 9.25]], "Fe": [[9.19, 1.62, 8.05], [9.13, 5.7, 7.51], [9.01, 5.72, 4.97], [0.06, 4.67, 0.85], [4.75, 6.12, 3.51], [10.24, 9.44, 6.95], [9.13, 3.77, 9.04], [6.83, 5.57, 8.74], [0.34, 1.99, 10.18], [6.53, 10.34, 1.57], [6.6, 6.02, 6.17], [8.41, 8.83, 2.54], [5.87, 8.18, 8.09], [8.8, 6.1, 10.18], [3.25, 1.14, 5.34], [1.78, 9.63, 5.06], [2.82, 2.87, 3.29], [7.07, 10.3, 9.14], [2.22, 9.98, 7.57], [1.09, 5.75, 5.32], [3.88, 2.67, 8.45], [2.57, 5.21, 1.92], [8.16, 1.56, 0.22], [2.59, 7.3, 4.05], [1.51, 5.66, 7.81], [9.73, 9.9, 4.25], [4.93, 4.01, 2.13], [6.53, 5.89, 1.36], [5.21, 2.0, 6.51], [3.7, 5.98, 5.76], [6.88, 2.73, 2.37], [7.37, 6.98, 3.57], [4.77, 1.35, 3.12], [3.96, 8.94, 6.35], [6.7, 9.73, 3.99], [0.73, 4.3, 3.46], [6.64, 1.72, 4.72], [6.81, 4.72, 3.93], [0.85, 1.2, 6.38], [1.57, 1.25, 1.64], [9.87, 0.21, 1.49], [8.58, 4.96, 2.34], [4.93, 7.04, 10.14], [1.44, 2.71, 8.14], [6.56, 2.69, 8.71], [9.6, 2.73, 1.84], [4.31, 6.48, 7.87], [8.29, 0.99, 3.07], [1.91, 7.7, 6.62], [3.16, 7.73, 1.45], [0.3, 7.67, 8.65], [5.51, 7.86, 5.03], [3.02, 8.19, 9.01], [8.71, 1.03, 5.72], [1.29, 9.47, 10.32], [9.69, 8.23, 0.6], [7.36, 3.89, 0.34], [8.25, 7.92, 8.23], [5.49, 8.1, 2.22], [9.47, 9.95, 9.3], [1.92, 4.21, 9.87], [5.11, 4.32, 7.25], [4.97, 9.37, 10.3], [1.36, 6.7, 0.16], [3.56, 10.26, 1.54], [3.24, 2.77, 0.94], [0.16, 7.84, 4.73], [3.95, 9.34, 3.73], [7.15, 8.06, 0.14], [6.48, 9.87, 6.47]], "W": [[2.49, 3.57, 5.97], [4.72, 4.52, 9.96], [2.79, 0.9, 9.69], [10.2, 3.6, 6.33], [8.78, 3.2, 4.19], [8.19, 8.29, 5.71], [7.55, 3.57, 6.55], [0.1, 6.67, 2.58], [0.66, 1.64, 3.98], [4.79, 3.76, 4.76], [1.25, 9.11, 2.57], [5.39, 1.78, 0.33], [4.76, 0.29, 8.18]]}}, "density": {"method": "The volume that VASP's r²SCAN gave after the learned potential's quench.", "known_error": "Against 31 measured amorphous metals it was 3% high on average, and its root-mean-square error in a change was 9%.", "g_per_cm3": 9.63}}